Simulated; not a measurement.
{"formula": "KZnSnTe3", "space_group": "P2_1/m", "property": "orbital make-up of the electronic states", "method": {"name": "r²SCAN+rVV10, with Löwdin's projections of the states", "program": "our DFT code", "known_error": "In our tests on 61 crystals, our DFT code and VASP agreed within 0.05 eV on a centre and 1 point on a share nine times in ten, but another choice of orbitals often changes a share by 10 to 60% of itself, and typically moves a centre by 0.1 eV, or by 0.3 for an early metal's d and 0.7 for a metal's p."}, "notes": ["Our DFT code projects the states on free atoms' orbitals, made orthogonal by Löwdin's method, and our own script averages over energy, so counts and shares are approximate.", "A shell's centre is the mean energy of the middle 80% of its filled states, over all its element's atoms, and its marks are the means around their 10% and 90% points. Its count includes its share of the bonds, so a formally empty shell has one too.", "In our tests against measurement (in arXiv:1505.05245 and arXiv:2007.11150), r²SCAN put the d states of Zn and Cd 1.6 to 3.2 eV too high.", "Energies are from the Fermi level, and states are counted down to −17 eV. A shell may have gaps between its marks, so its centre is a mean and needn't be a level. Weight in a distant band can pull a mark far out, and the centre too.", "Densities of states are of both spins, and are converged to about 5%, except beside narrow peaks and in dips. Those at the Fermi level are averaged over about 0.1 eV, so beside a steep edge they take in its tail.", "The empty d shell of K isn't projected on, though those of Ca, Sr and Ba are. So the other atoms' figures take in part of that weight, and can read up to about a fifth higher than they would beside one of those three.", "The rest of the states lies in shells that aren't named, such as most elements' outer s, or in no orbital, as between the atoms. Most metals' empty p shells aren't projected on, so their neighbours' counts and shares take in part of that weight.", "These states are calculated without spin–orbit coupling, which would split Sn 5p and Te 5p."], "values": {"filled_shells": {"K 3p": {"electrons_per_atom": 6.0, "centre_eV": -14.49, "lower_mark_eV": -14.6, "upper_mark_eV": -14.4}, "Zn 3d": {"electrons_per_atom": 10.0, "centre_eV": -7.25, "lower_mark_eV": -7.4, "upper_mark_eV": -7.0}, "Sn 5s": {"electrons_per_atom": 1.7, "centre_eV": -6.54, "lower_mark_eV": -10.6, "upper_mark_eV": -0.6}, "Sn 5p": {"electrons_per_atom": 2.1, "centre_eV": null, "lower_mark_eV": null, "upper_mark_eV": -1.9}, "Te 5s": {"electrons_per_atom": 1.8, "centre_eV": -11.04, "lower_mark_eV": -11.9, "upper_mark_eV": -7.6}, "Te 5p": {"electrons_per_atom": 4.7, "centre_eV": -2.36, "lower_mark_eV": -5.1, "upper_mark_eV": -0.9}}, "states_at_the_fermi_level_per_eV_per_atom": 0.3, "mean_states_per_eV_per_atom_in_ranges_from_the_fermi_level": {"−1.5 to 0 eV": 0.51, "−0.3 to 0 eV": 0.36, "0 to 0.3 eV": 0.34, "0 to 1.5 eV": 0.11}, "shares_at_the_fermi_level_percent": {"Te 5p": 66, "Sn 5s": 24, "Sn 5p": 3, "Te 5s": 1, "the rest": 7}, "states_at_the_fermi_level_per_eV_per_atom_of_its_element": {"Zn 3d": 0.003, "Sn 5s": 0.43, "Sn 5p": 0.051, "Te 5s": 0.005, "Te 5p": 0.39}}, "structure": {"cell": {"a": 9.765, "b": 4.216, "c": 10.155, "beta": 106.04}, "sites": [["K", "2e", 0.196, 0.25, 0.2461], ["Zn", "2e", 0.0771, 0.25, 0.6054], ["Sn", "2e", 0.6623, 0.25, 0.1231], ["Te", "2e", 0.1145, 0.25, 0.874], ["Te", "2e", 0.5396, 0.25, 0.8247], ["Te", "2e", 0.7941, 0.25, 0.4694]], "relaxed_in": "r²SCAN+rVV10", "starting_structure": "a calculated one from the Alexandria database"}, "ground_state": {"method": "r²SCAN+rVV10", "program": "our DFT code", "energy_above_hull_meV_per_atom": 69, "magnetic_order": "none"}, "notes_on_the_results": {"notes": ["Part of Sn 5p lies far down, among the s bands, which pull its lower mark down to −11.2 eV, and can pull its centre too, which comes out at −4.26 eV, so neither is given as a value.", "Within 1.5 eV of the Fermi level the density of states, per eV and atom and averaged over about 0.1 eV, is highest (1.06) at −1.30 eV. It stays above half of that from −2.53 to −0.93 eV, which reaches beyond those 1.5 eV. Unaveraged, it is under 0.002, as in a gap or a very light band, from about +0.54 to +1.59 eV."]}, "run_times": {"this_property": ["Our DFT code, r²SCAN+rVV10 single point with density of states (12 atoms, 144 k-points, 784-point k-mesh for the density of states): 39 s on 16 vCPUs (AMD EPYC)."]}}